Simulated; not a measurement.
{"formula": "Li2TcF7", "space_group": "C2/c", "property": "relaxed structure and formation energy", "method": {"name": "r²SCAN", "program": "dft", "known_error": "On oxides and halides in our tests, it missed measured formation enthalpies by 0.07 eV per atom and volumes by 1% on average. Its competing phases and elements may have used any of our builds. Put on one zero, their energies agreed within 0.13 meV per atom in nine of ten, but about one magnetic run in fifty ended in another state."}, "notes": ["A learned potential took the relaxation's first steps, and DFT finished it. No distortion of lower symmetry was looked for, except any that an order of spins or orbitals brings, so the crystal may be unstable against one.", "The hull is built from a list of measured and predicted phases of these elements, in the same method. Most of those were relaxed by a learned potential and then loosely by DFT, which in a few left the potential's cell as it was.", "In our tests the cohesive energies of 22 transition metals missed by 0.4 eV per atom on average, and a compound carries its elements' errors in proportion.", "The density takes Tc's mass number as 98.", "A label such as F1 counts that element's sites, in the structure's order.", "The formation energy is relative to bcc Li, hcp Tc and F₂ molecules.", "Our list of phases has no other structure of this formula, so none was compared.", "Technetium has no stable isotope, so this crystal is radioactive.", "Its gap is called direct or indirect in the zone of the magnetic cell, which is twice as large as the crystal's primitive cell and folds its bands.", "r²SCAN can choose the wrong magnetic order, or give one to a crystal that really has none."], "caution": "Some of these results are doubtful; see the notes after them.", "structure": {"cell": {"a": 9.247, "b": 6.208, "c": 9.269, "beta": 114.57}, "sites": [["Li", "8f", 0.0804, 0.2037, 0.1152], ["Tc", "4e", 0, 0.6865, 0.25], ["F", "4e", 0, 0.3683, 0.25], ["F", "8f", 0.0318, 0.0596, 0.8838], ["F", "8f", 0.1078, 0.404, 0.9658], ["F", "8f", 0.2047, 0.3221, 0.744]], "relaxed_in": "r²SCAN", "before_relaxation": {"source": "a calculated one from the Alexandria database", "space_group": "C2/c", "cell": {"a": 9.491, "b": 6.311, "c": 9.47, "beta": 114.19}, "sites": [["Li", "8f", 0.0826, 0.2049, 0.1179], ["Tc", "4e", 0, 0.6893, 0.25], ["F", "4e", 0, 0.3708, 0.25], ["F", "8f", 0.0314, 0.0574, 0.883], ["F", "8f", 0.1042, 0.4018, 0.9634], ["F", "8f", 0.2028, 0.3185, 0.7446]]}}, "values": {"formation_energy_eV_per_atom": -2.658, "energy_above_hull_meV_per_atom": 29, "cohesive_energy_eV_per_atom": 4.21, "band_gap_eV": 2.19, "gap_is_direct": false, "least_direct_gap_eV": 2.21, "density_g_per_cm3": 3.36, "volume_Å3_per_atom": 12.1, "magnetic_order": "antiferromagnetic", "kind_of_order_is_decided_in_this_method": true, "net_moment_μB_per_formula_unit": 0.0, "dimensions_of_bonding": 3, "is_polar": false, "nearest_neighbours_Å": {"Li–F": 1.88, "Tc–F": 1.91}, "neighbours": {"Li": "5 F at 1.88 to 2.19 Å [distorted LiF₅ square pyramid]", "Tc": "7 F at 1.91 to 1.98 Å [TcF₇ pentagonal bipyramid]", "F1": "1 Tc at 1.98 Å and 2 Li at 1.98 Å", "F2": "2 Li at 1.94 and 2.19 Å and 1 Tc at 1.95 Å", "F3": "1 Tc at 1.91 Å and 1 Li at 1.96 Å", "F4": "1 Li at 1.88 Å and 1 Tc at 1.92 Å"}, "shortest_distances_of_other_pairs_Å": {"Li–Tc": 3.22, "Li–Li": 3.24}, "lowest_mixture_of_other_formulas": [{"formula": "LiTcF6", "space_group": "R-3", "share_of_atoms": 0.8, "formation_energy_eV_per_atom": -2.566, "structure_is_by_analogy": true}, {"formula": "LiF", "space_group": "Fm-3m", "share_of_atoms": 0.2, "formation_energy_eV_per_atom": -3.171, "structure_is_from": "the Materials Project"}], "energy_above_that_mixture_meV_per_atom": 29}, "notes_on_the_results": {"notes": ["The lowest orders that were compared lie within 1 meV per magnetic atom of each other, so in this method the crystal would order only below about 10 K, if at all, unless other pairs of spins couple more strongly.", "Through its 5 F, Li shares edges with 1 Li and 1 Tc, and corners with 1 Li (Li–F–Li 118°) and 3 Tc. Through its 7 F, Tc shares edges with 2 Li, and corners with 6 Li.", "Without a U, the gap in r²SCAN of a compound with moments on an open d shell can be several times too narrow."]}, "run_times": {"relaxation_and_ground_state": ["The learned potential PET-MAD, first guess at the structure, which DFT may not use (20 atoms): 12 s on 4 vCPUs (Intel Xeon).", "r²SCAN single point, 6 runs (20 atoms): from 15 s (48 k-points, light settings) to 26 s (48 k-points, spin-polarised, light settings) on 4 vCPUs (Intel Xeon), summing to 2.2 min.", "r²SCAN single point, 11 runs (spin-polarised): from 5 s to 24 s (both of those: 40 atoms, 24 k-points, light settings) on 16 vCPUs, summing to 2.1 min.", "r²SCAN relaxation (20 atoms, 48 k-points, spin-polarised, 8 steps): 30 s on 16 vCPUs (Intel Xeon).", "r²SCAN single point with band energies, 2 runs (40 atoms, 90 k-points, spin-polarised): 18 s (bands at 31 k-points) and 60 s (bands at 63 k-points) on 16 vCPUs.", "Together these used 72 vCPU-minutes."]}}